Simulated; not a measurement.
{"formula": "Ra3In2O5Br2", "space_group": "I4/mmm", "property": "electric field gradients and quadrupole couplings", "method": {"name": "r²SCAN", "program": "dft", "known_error": "In our tests on 74 crystals, 83 quadrupole couplings of various elements lay typically 10% from the measured ones, and within 25% four times in five, though small ones can be far off."}, "notes": ["The gradients are for atoms at rest. Vzz is the tensor's principal value of largest size. A coupling is the size of eQVzz/h, for the isotope's tabulated quadrupole moment Q (Stone, IAEA, INDC(NDS)-0833, 2021). A site's number counts its element's sites in the structure's order.", "Spin–orbit coupling is left out, which can move the gradients at and beside In. In our tests it moved some heavy elements' by next to nothing, and Bi's in Bi₂Se₃ by over half.", "We haven't compared a gradient at Ra1 and Ra2 with measurement, so the known error doesn't cover it.", "The remaining notes are on the crystal's structure and ground state.", "Nearly all the compounds of Ra from which the hull is built are copies of like elements' compounds, so a missing competing phase is likelier than usual.", "The gap of an oxide of Zn, Cd, In or tetravalent Sn in r²SCAN is often half the real one."], "structure": {"cell": {"a": 4.329, "c": 26.867}, "sites": [["Ra", "2a", 0, 0, 0], ["Ra", "4e", 0, 0, 0.1532], ["In", "4e", 0, 0, 0.423], ["O", "2b", 0, 0, 0.5], ["O", "8g", 0, 0.5, 0.0872], ["Br", "4e", 0, 0, 0.2958]], "relaxed_in": "r²SCAN", "starting_structure": "a guess, made by putting other elements into another crystal's structure, with its cell estimated from like compounds, by learned potentials and a fit to DFT's volumes"}, "values": {"sites": {"Ra1": {"Vzz_1e21_V_per_m2": 4.38, "asymmetry": 0.0}, "Ra2": {"Vzz_1e21_V_per_m2": -1.67, "asymmetry": 0.0}, "In": {"Vzz_1e21_V_per_m2": 5.51, "asymmetry": 0.0, "isotope": "115In", "quadrupole_coupling_size_MHz": 103, "highest_NQR_line_MHz": 17.1}, "O1": {"Vzz_1e21_V_per_m2": 8.02, "asymmetry": 0.0, "isotope": "17O", "quadrupole_coupling_size_MHz": 4.97, "highest_NQR_line_MHz": 1.49}, "O2": {"Vzz_1e21_V_per_m2": 9.64, "asymmetry": 0.24, "isotope": "17O", "quadrupole_coupling_size_MHz": 5.97, "highest_NQR_line_MHz": 1.77}, "Br": {"Vzz_1e21_V_per_m2": 6.02, "asymmetry": 0.0, "Vzz_axis": "along c (towards a neighbouring In)", "isotope": "79Br", "quadrupole_coupling_size_MHz": 44.9, "highest_NQR_line_MHz": 22.4}}}, "ground_state": {"method": "r²SCAN", "program": "dft", "energy_above_hull_meV_per_atom": 1, "magnetic_order": "none"}, "notes_on_the_results": {"notes": ["By Löwdin's projections, Br's p orbital along the axis of Vzz holds 1.77 electrons, and the two across it 1.79 each on average. These counts move charge from anions to cations, so they compare only between sites with like neighbours, and to about 0.03 electron. In our tests an imbalance of under 0.2 electron followed the gradient poorly."]}, "run_times": {"this_property": ["r²SCAN single point with electric field gradients (12 atoms, 144 k-points): 16 s on 4 vCPUs (Intel Xeon).", "r²SCAN single point (12 atoms, 144 k-points): 18 s on 4 vCPUs (AMD EPYC).", "Together these used 2.3 vCPU-minutes."]}}